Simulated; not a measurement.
{"formula": "Ba2B6O9(OH)4", "space_group": "P2_1", "property": "relaxed structure and ground state", "method": {"name": "r²SCAN", "program": "ABINIT 10.8.3", "in_general": "The crystal is relaxed with density functional theory in ABINIT, a plane-wave PAW code, using r²SCAN, a meta-GGA functional, with spin. DFT starts from a learned potential's guess (PET-MAD or PET-OMat) where that lies near the starting structure, and from the starting structure too where the guess goes far. A few collinear magnetic orders are tried wherever a moment survives, and the relaxation keeps the starting symmetry unless such an order lowers it. All this is at 0 K, for perfectly ordered crystals, without zero-point energy, spin–orbit coupling, a Hubbard U or long-range dispersion forces. ABINIT's PAW files are the JTH set, which was made with PBE.", "caveats": ["With this program's PAW files, the formation energies of some oxides, nitrides and fluorides lay 0.04 to 0.07 eV per atom from another program's in tests."]}, "values": {"volume_Å3_per_atom": 9.99, "density_g_per_cm3": 3.67, "formation_energy_eV_per_atom": -2.42, "band_gap_eV": 6.0, "least_direct_gap_eV": 6.0, "magnetic_order": "none"}, "structure": {"cell": {"a": 6.847, "b": 8.736, "c": 8.499, "beta": 100.64}, "sites": [["Ba", "2a", 0.1951, 0, 0.2821], ["Ba", "2a", 0.2461, 0.1394, 0.7637], ["H", "2a", 0.1834, 0.8018, 0.6045], ["H", "2a", 0.3228, 0.5484, 0.7389], ["H", "2a", 0.3789, 0.8385, 0.0062], ["H", "2a", 0.4413, 0.2699, 0.2091], ["B", "2a", 0.072, 0.3548, 0.058], ["B", "2a", 0.096, 0.3644, 0.3668], ["B", "2a", 0.1404, 0.6346, 0.0524], ["B", "2a", 0.3551, 0.5703, 0.4094], ["B", "2a", 0.3669, 0.463, 0.9639], ["B", "2a", 0.4578, 0.2941, 0.452], ["O", "2a", 0.0088, 0.5161, 0.0348], ["O", "2a", 0.0378, 0.2954, 0.2079], ["O", "2a", 0.0633, 0.7749, 0.0779], ["O", "2a", 0.0817, 0.874, 0.5573], ["O", "2a", 0.1624, 0.5278, 0.3618], ["O", "2a", 0.2511, 0.2713, 0.4652], ["O", "2a", 0.2669, 0.4655, 0.793], ["O", "2a", 0.28, 0.3373, 0.0391], ["O", "2a", 0.3352, 0.6136, 0.0413], ["O", "2a", 0.4086, 0.7234, 0.4091], ["O", "2a", 0.4176, 0.9456, 0.0174], ["O", "2a", 0.488, 0.7219, 0.6913], ["O", "2a", 0.4973, 0.9624, 0.5485]], "relaxed_in": "r²SCAN", "starting_structure": "a measured one from the Crystallography Open Database", "before_relaxation": {"space_group": "P2_1", "cell": {"a": 6.828, "b": 8.706, "c": 8.441, "beta": 100.61}, "sites": [["Ba", "2a", 0.1963, 0, 0.2814], ["Ba", "2a", 0.2455, 0.1389, 0.7632], ["H", "2a", 0.159, 0.8218, 0.624], ["H", "2a", 0.297, 0.5288, 0.727], ["H", "2a", 0.3889, 0.854, 0.0228], ["H", "2a", 0.462, 0.2608, 0.221], ["B", "2a", 0.0717, 0.3537, 0.0576], ["B", "2a", 0.0959, 0.362, 0.3684], ["B", "2a", 0.1409, 0.6327, 0.0528], ["B", "2a", 0.3545, 0.5709, 0.4089], ["B", "2a", 0.3665, 0.4606, 0.962], ["B", "2a", 0.4591, 0.2935, 0.4518], ["O", "2a", 0.0081, 0.5165, 0.034], ["O", "2a", 0.0356, 0.294, 0.2084], ["O", "2a", 0.0648, 0.7745, 0.0808], ["O", "2a", 0.0788, 0.8725, 0.5539], ["O", "2a", 0.1614, 0.5272, 0.3617], ["O", "2a", 0.2514, 0.2695, 0.4657], ["O", "2a", 0.2666, 0.463, 0.7915], ["O", "2a", 0.2794, 0.3351, 0.0388], ["O", "2a", 0.3353, 0.6125, 0.0419], ["O", "2a", 0.4078, 0.7248, 0.4072], ["O", "2a", 0.4179, 0.9449, 0.0167], ["O", "2a", 0.4869, 0.7213, 0.6898], ["O", "2a", 0.4963, 0.963, 0.5476]]}}, "measured": ["Measured at an unlisted temperature: a = 6.828 Å, b = 8.706 Å, c = 8.441 Å and β = 100.61° (Wang et al., Inorganic Chemistry, 2012; COD 4328246). The relaxed volume is 1.3% larger. In the measured cell, the relaxed fractional coordinates put every atom but H within 0.04 Å of its measured place, and every H within 0.32 Å. A measured place of H is often rough, above all where it was found with X-rays, which hardly see H and put it too near the atom that it is bonded to."], "notes_on_the_results": {"notes": ["Relaxed Ba₂B₆O₉(OH)₄: space group P2_1, 50 atoms in the primitive cell, 9.99 Å³ per atom, 3.67 g/cm³", "Neighbours: Ba1 has 10 O at 2.67 to 3.12 Å [1 more O at 3.71 Å]. Ba2 has 11 O at 2.79 to 3.14 Å [1 more O at 3.61 Å]. H1 and H3 have 1 O at 0.97 Å, and face 1 O at 2.02 to 2.19 Å (O–H···O 156 to 165°). H2 and H4 have 1 O at 0.97 to 0.99 Å, and face 1 O at 1.75 to 1.98 Å (O–H···O 163 to 170°). B1, B2, B5 and B6 have 4 O at 1.43 to 1.51 Å. B3 and B4 have 3 O at 1.36 to 1.39 Å. O1, O3, O6 and O10 have 2 B at 1.36 to 1.51 Å (119 to 123° apart) and 2 Ba at 2.67 to 3.09 Å. O2, O5, O8 and O9 have 2 B at 1.36 to 1.50 Å (112 to 127° apart) and 1 Ba at 2.82 to 3.04 Å. O4, O7 and O11 have 1 H at 0.97 Å, 1 B at 1.46 to 1.49 Å and 2 Ba at 2.82 to 3.12 Å. O12 has 1 H at 0.99 Å, 1 B at 1.48 Å and 1 Ba at 2.89 Å. O13 has 2 B at 1.38 and 1.50 Å (122° apart) and 2 Ba at 2.79 and 3.14 Å. The shortest Ba–B distance is 3.31 Å.", "DFT ends in this structure both from the starting structure and from a learned potential's guess.", "Formation energy: −2.420 eV per atom, from bcc Ba (space group Im-3m), H₂ molecules, α-rhombohedral B (space group R-3m) and O₂ molecules.", "Magnetism: no moments survive from a start with parallel spins.", "Band gap (r²SCAN): 6.00 eV, direct, at Γ."]}, "run_times": {"this_calculation": ["The learned potential PET-MAD, first guess at the structure, which DFT may not use (50 atoms): 26 s on 4 vCPUs (AMD EPYC).", "ABINIT, r²SCAN single point, 3 runs (50 atoms): from 11 min (12 k-points, spin-polarised, light settings) to 15 min (40 k-points) on 16 vCPUs, summing to 37 min.", "The learned potential PET-OMat, finite-difference Hessian to precondition DFT's relaxation, 2 runs (50 atoms): 24 to 25 s each on 4 vCPUs (Intel Xeon).", "ABINIT, r²SCAN relaxation, 2 runs (50 atoms): 66 min (12 k-points, 5 steps) and 4.9 h (8 k-points, 15 steps) on 16 vCPUs.", "ABINIT, r²SCAN single point with band energies (50 atoms, 24 k-points, bands at 75 k-points): 20 min on 16 vCPUs (AMD EPYC).", "Together these used 111 vCPU-hours."]}}